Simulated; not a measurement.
{"formula": "Lu2Ge2O7", "space_group": "P4_12_12", "property": "Seebeck coefficient against doping and temperature", "of": {"carriers": "holes"}, "method": {"name": "Boltzmann equation at a constant relaxation time, on r²SCAN's bands with spin–orbit coupling", "program": "The DFT code and BoltzTraP2 26.3.1", "known_error": "In our only tests with gaps over 1 eV in r²SCAN, on three oxides and TiCoSb, whose gaps reach 2.2 eV, it fell short of all 14 measured coefficients, typically by a third. Our checks add no k-points between the lines that a note describes, so a value can occasionally be off by several times what they show, above all where many bands cross near an edge, as in a supercell."}, "notes": ["r²SCAN puts lutetium's filled 4f level too high, which may make the holes too heavy. In our tests on 66 wide-gap oxides of Lu, their conductivity mass in r²SCAN was typically 1.5 times that on HSE06's bands, and in 20 it was over twice that.", "Each mass is that of one parabolic band with as many holes and the same conductivity or Seebeck coefficient.", "The values without an axis are for grains of all orientations side by side.", "While one sign of carrier conducts, the coefficient depends on how the relaxation time changes with energy, and not on its length. The second set of values has scattering in proportion to the density of states, which in doped crystals missed measurements by more, nearly always falling short, and sometimes had the wrong sign.", "Doping only moves the Fermi level in the static crystal's bands, which is crude at 10²¹ per cm³. Phonon drag and polarons are left out, and whether the crystal can be so doped or so heated isn't calculated.", "The remaining notes are on the crystal's structure and ground state.", "A real form can lie above another if it is made at high pressure or temperature. DFT can also misrank two forms, as r²SCAN puts rutile above anatase, and hcp Co above bcc.", "The gap in r²SCAN is typically 20 to 30% too narrow, by our tests."], "caution": "Some of these results are doubtful; see the notes after them.", "structure": {"cell": {"a": 6.726, "c": 12.235}, "sites": [["Lu", "8b", 0.1271, 0.3559, 0.1143], ["Ge", "8b", 0.101, 0.1496, 0.6322], ["O", "4a", 0.8045, 0.8045, 0], ["O", "8b", 0.0362, 0.0783, 0.871], ["O", "8b", 0.0646, 0.6624, 0.1793], ["O", "8b", 0.1429, 0.3216, 0.2938]], "relaxed_in": "r²SCAN", "starting_structure": "a calculated one from the Materials Project"}, "values": {"net_doping_per_cm3": [1e+18, 1e+19, 1e+20, 1e+21], "seebeck_coefficient_microvolt_per_K": {"300 K": [762, 564, 366, 175], "600 K": [842, 644, 446, 250], "900 K": [882, 684, 485, 287]}, "seebeck_coefficient_with_scattering_by_density_of_states_microvolt_per_K": {"300 K": [699, 501, 304, 119], "600 K": [797, 599, 401, 206], "900 K": [846, 648, 450, 253]}, "seebeck_coefficient_by_axis_microvolt_per_K": {"a": {"300 K": [795, 597, 399, 204], "600 K": [866, 667, 469, 272], "900 K": [899, 700, 502, 304]}, "c": {"300 K": [733, 534, 337, 144], "600 K": [null, null, null, null], "900 K": [null, null, null, null]}}, "conductivity_over_relaxation_time_1e18_per_ohm_m_s": {"300 K": [0.0019, 0.019, 0.19, 1.6], "600 K": [0.001, 0.01, 0.099, 0.92], "900 K": [0.00067, 0.0067, 0.067, 0.64]}, "conductivity_over_relaxation_time_by_axis_1e18_per_ohm_m_s": {"a": {"300 K": [0.0013, 0.013, 0.13, 1.2], "600 K": [0.00087, 0.0087, 0.087, 0.83], "900 K": [0.00064, 0.0064, 0.064, 0.62]}, "c": {"300 K": [0.0031, 0.031, 0.3, 2.3], "600 K": [null, null, null, null], "900 K": [null, null, null, null]}}, "fermi_level_below_the_valence_band_top_eV": {"300 K": [-0.18, -0.12, -0.06, 0.01], "600 K": [-0.42, -0.3, -0.18, -0.06], "900 K": [-0.68, -0.5, -0.32, -0.14]}, "conductivity_mass_in_electron_masses": {"300 K": [15, 15, 15, 18], "600 K": [28, 28, 29, 31], "900 K": [42, 42, 42, 44]}, "seebeck_mass_in_electron_masses": {"300 K": [8.0, 8.0, 8.0, 7.7], "600 K": [7.5, 7.5, 7.4, 7.3], "900 K": [6.7, 6.7, 6.7, 6.6]}, "highest_power_factor_over_relaxation_time_1e10_W_per_m_K2_s": {"300 K": 4.9, "600 K": 5.7, "900 K": 5.3}, "doping_at_that_power_factor_per_cm3": {"300 K": 9e+20, "600 K": 1e+21, "900 K": 1e+21}, "seebeck_coefficient_at_that_power_factor_microvolt_per_K": {"300 K": 187, "600 K": 250, "900 K": 287}, "gap_of_these_bands_eV": 4.29}, "ground_state": {"method": "r²SCAN", "program": "dft", "energy_above_hull_meV_per_atom": 18, "magnetic_order": "none"}, "notes_on_the_results": {"notes": ["The holes are so heavy that they may hop rather than move in bands, which the calculation assumes.", "The bands have a gap of 4.29 eV, against a gap of 4.41 eV without spin–orbit coupling.", "The sums count the calculated bands' states within 1.2 eV of the band edges, with BoltzTraP2's limit on the Fermi function's argument (fd._FD_XMAX) set to 60. For the second set, our script finds the mean squared velocity at each energy in bins of 0.005 meV, on up to eight randomly shifted k-meshes.", "BoltzTraP2 interpolated the bands from 207 k-points that symmetry leaves distinct, and misses further points near the edges by about 1 meV. The crystal's lattice planes lie up to 12.2 Å apart, so each k-point near a band edge was put on a line of 16 across the zone, at right angles to those planes. As a check, the sums were repeated with lines of half as many, and with a Fourier series that is smoother from one line to the next, each time with other random shifts. That changes the given tables of Seebeck coefficients and conductivities by 5% or less, with a coefficient's size taken as at least 86 μV/K and at most 500. Any that it changes by over 5%, or doesn't give, is null, as is an axis's coefficient wherever its conductivity is. So is any mass or power factor that rests on one, or itself changes by over 10%, or whose best doping isn't settled.", "The highest power factor is sought among the dopings of 10¹⁷ to 10²¹ per cm³ that give the coefficient the carriers' own sign, and leave the Fermi level within 0.5 eV of the gap. At 600 and 900 K it is still rising at one of those limits.", "The remaining notes are on the crystal's structure and ground state.", "The crystal lies 18 meV per atom above another structure of this formula, one built by analogy with a form of Ho₂Ge₂O₇, in space group Fd-3m."]}, "run_times": {"this_property": ["r²SCAN+SOC single point with band energies, 3 runs (44 atoms, 16 k-points): from 86 s (bands at 16 k-points) to 2.7 min (bands at 41 k-points) on 16 vCPUs (AMD EPYC), summing to 5.7 min.", "r²SCAN+SOC single point with band energies, 2 runs (44 atoms, 16 k-points): 7.0 min (bands at 82 k-points) and 13 min (bands at 83 k-points) on 16 vCPUs (Intel Xeon).", "BoltzTraP2, band interpolation and Boltzmann transport, 3 runs (44 atoms, 116 bands): from 90 s (111 irreducible k-points) to 2.1 min (207 irreducible k-points) on 4 vCPUs (Intel Xeon), summing to 5.5 min.", "Together these used 7.2 vCPU-hours."]}}